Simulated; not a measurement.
{"formula": "LiAgCo2F8", "space_group": "Cmmm", "property": "relaxed structure and formation energy", "method": {"name": "r²SCAN+U (U = 2.3 eV on Co)", "program": "dft", "known_error": "On oxides and halides with a U in our tests, it missed measured formation enthalpies by 0.03 eV per atom and volumes by 1% on average. Its competing phases and elements may have used any of our builds. Put on one zero, their energies agreed within 0.13 meV per atom in nine of ten, but about one magnetic run in fifty ended in another state."}, "notes": ["A learned potential took the relaxation's first steps, and DFT finished it. No distortion of lower symmetry was looked for, except any that an order of spins or orbitals brings, so the crystal may be unstable against one.", "The hull is built from a list of measured and predicted phases of these elements, in the same method. Most of those were relaxed by a learned potential and then loosely by DFT, which in a few left the potential's cell as it was.", "The energies of the metals with a U, and of O₂, F₂ and Cl₂, each have a shift that is fitted to measured formation enthalpies.", "In our tests on fluorides of Cr and Co, the method favoured the metal's higher valence by about 0.2 eV per metal atom, which bears on the energy above the hull.", "A label such as F1 counts that element's sites, in the structure's order.", "The formation energy is relative to bcc Li, fcc Ag, Co's fitted energy and F₂'s fitted energy.", "Our list of phases has no other structure of this formula, so none was compared.", "Its gap is called direct or indirect in the zone of the magnetic cell, which is twice as large as the crystal's primitive cell and folds its bands.", "In our tests on five chlorides and bromides, the gap in r²SCAN with a U was up to 1.5 eV too narrow. We have tested no fluoride, whose gap may be several eV too narrow.", "r²SCAN+U can choose the wrong magnetic order, or give one to a crystal that really has none."], "caution": "Some of these results are doubtful; see the notes after them.", "values": {"formation_energy_eV_per_atom": -2.156, "energy_above_hull_meV_per_atom": 33, "band_gap_eV": 0.11, "gap_is_direct": true, "least_direct_gap_eV": 0.11, "density_g_per_cm3": 4.38, "volume_Å3_per_atom": 12.14, "magnetic_order": "antiferromagnetic", "kind_of_order_is_decided_in_this_method": true, "net_moment_μB_per_formula_unit": 0.0, "dimensions_of_bonding": 3, "is_polar": false, "nearest_neighbours_Å": {"Co–F": 1.86, "Li–F": 2.01, "Ag–F": 2.24}, "neighbours": {"Li": "6 F (4 at 2.01 and 2 at 2.24 Å) [LiF₆ octahedron, uneven bonds]", "Ag": "6 F (4 at 2.24 and 2 at 2.34 Å) [AgF₆ octahedron, angles 80 to 100°]", "Co": "6 F (2 at 1.86, 2 at 2.00 and 2 at 2.01 Å) [CoF₆ octahedron, angles 74 to 102°]", "F1": "2 Co at 2.00 Å (98° apart) and 1 Li at 2.24 Å", "F2": "2 Co at 2.01 Å (106° apart) and 1 Ag at 2.34 Å", "F3": "1 Co at 1.86 Å, 1 Li at 2.01 Å and 1 Ag at 2.24 Å"}, "shortest_distances_of_other_pairs_Å": {"Co–Co": 3.03, "Li–Ag": 3.12, "Li–Co": 3.62, "Ag–Co": 3.66}, "lowest_mixture_of_other_formulas": [{"formula": "AgCoF4", "space_group": "P2_1/c", "share_of_atoms": 0.5, "formation_energy_eV_per_atom": -1.86, "structure_is_by_analogy": true}, {"formula": "LiCoF4", "space_group": "P2_1/c", "share_of_atoms": 0.5, "formation_energy_eV_per_atom": -2.517, "structure_is_from": "OQMD"}], "energy_above_that_mixture_meV_per_atom": 33}, "structure": {"cell": {"a": 6.576, "b": 7.091, "c": 6.249}, "sites": [["Li", "2a", 0, 0, 0], ["Ag", "2d", 0, 0, 0.5], ["Co", "4l", 0, 0.5, 0.2422], ["F", "4i", 0, 0.3161, 0], ["F", "4j", 0, 0.3303, 0.5], ["F", "8o", 0.2184, 0, 0.225]], "relaxed_in": "r²SCAN+U (U = 2.3 eV on Co)", "before_relaxation": {"source": "a calculated one from the Alexandria database", "space_group": "Cmmm", "cell": {"a": 6.697, "b": 7.256, "c": 6.297}, "sites": [["Li", "2a", 0, 0, 0], ["Ag", "2d", 0, 0, 0.5], ["Co", "4l", 0, 0.5, 0.2428], ["F", "4i", 0, 0.3187, 0], ["F", "4j", 0, 0.3317, 0.5], ["F", "8o", 0.2215, 0, 0.2257]]}}, "notes_on_the_results": {"notes": ["Through its 6 F, Li shares edges with 2 Ag, and corners with 8 Co. Through its 6 F, Ag shares edges with 2 Li, and corners with 8 Co. Through its 6 F, Co shares edges with 2 Co, and corners with 4 Li and 4 Ag.", "Occupations of the d shells' natural orbitals, out of 1 for each spin, with U = 2.3 eV on Co: Co, majority 1.00 × 4, 0.99 and minority 1.00, 0.33, 0.26, 0.15, 0.09.", "The electrons with a U may settle in several states, and this is the lowest that a search found in this cell."]}, "run_times": {"relaxation_and_ground_state": ["The learned potential PET-OMat, first guess at the structure, which DFT may not use (12 atoms): 8 s on 4 vCPUs (Intel Xeon).", "r²SCAN+U single point, 10 runs: from 8 s (12 atoms, 128 k-points, light settings) to 26 s (12 atoms, 128 k-points, spin-polarised, light settings) on 4 vCPUs (Intel Xeon), summing to 2.3 min.", "r²SCAN+U single point, 11 runs (24 atoms, spin-polarised): from 8 s (64 k-points, light settings) to 32 s (128 k-points) on 16 vCPUs (Intel Xeon), summing to 2.6 min.", "r²SCAN+U search for the lowest filling of the orbitals, 2 runs (spin-polarised, light settings): 16 s (24 atoms, 8 k-points) and 35 s (12 atoms, 3×3×3 k-mesh) on 4 vCPUs (Intel Xeon).", "r²SCAN+U relaxation (12 atoms, 128 k-points, spin-polarised, 6 steps): 24 s on 16 vCPUs (Intel Xeon).", "r²SCAN+U single point (12 atoms, 128 k-points, spin-polarised, light settings): 31 s on 4 vCPUs (Intel Xeon).", "r²SCAN+U single point with band energies, 3 runs (24 atoms, 128 k-points, spin-polarised): from 22 s (bands at 20 k-points) to 35 s (bands at 110 k-points) on 16 vCPUs (Intel Xeon), summing to 86 s.", "Together these used 86 vCPU-minutes."]}}